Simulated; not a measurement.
{"formula": "Tb", "space_group": "P6_3/mmc", "property": "relaxed structure and ground state", "method": {"name": "r²SCAN+rVV10", "program": "our DFT code", "in_general": "The crystal is relaxed with density functional theory in our DFT code, a plane-wave PAW code, using r²SCAN+rVV10, with spin. That is r²SCAN, a meta-GGA functional, with the nonlocal rVV10 term for dispersion forces. DFT starts from a learned potential's guess (PET-MAD or PET-OMat) where that lies near the starting structure, and from the starting structure too where the guess goes far. A few collinear magnetic orders are tried wherever a moment survives, and the relaxation keeps the starting symmetry unless such an order lowers it. All this is at 0 K, for perfectly ordered crystals, without zero-point energy, spin–orbit coupling or a Hubbard U.", "caveats": ["The steps are smaller in alloys. The energy above competing phases mostly cancels these steps. A frozen 4f shell overstates the lanthanides' contraction. In our r²SCAN tests against measured cells, insulators' volumes were typically 2% too large with Pr or Nd and 1 to 2% too small with Dy to Tm, against 0.5% too large with Y, La or Lu.", "Our PAW files hold the 4f electrons of Tb in the core, as those of a trivalent ion, so its 4f moments and levels are left out unless a method treats that shell by name."]}, "notes": ["Tb is calculated as trivalent, with its 4f electrons held in the core, so their moment and levels are left out. Its PAW file is pslibrary's, regenerated by Quantum ESPRESSO 7.5's atomic code with an added f projector that was set by agreement with VASP."], "caution": "Some of these results are doubtful; see the notes after them.", "values": {"volume_Å3_per_atom": 32.03, "density_g_per_cm3": 8.24, "formation_energy_eV_per_atom": -0.003, "band_gap_eV": 0.0, "magnetic_order_without_4f_moments": "antiferromagnetic", "net_spin_moment_without_4f_moments_μB_per_formula_unit": 0.0, "largest_atomic_spin_moment_without_4f_moments_μB": 0.22}, "structure": {"cell": {"a": 3.609, "c": 5.68}, "sites": [["Tb", "2c", "1/3", "2/3", 0.25]], "relaxed_in": "r²SCAN+rVV10", "starting_structure": "a measured one from the Crystallography Open Database", "before_relaxation": {"space_group": "P6_3/mmc", "cell": {"a": 3.601, "c": 5.694}, "sites": [["Tb", "2c", "1/3", "2/3", 0.25]]}}, "measured": ["Measured at an unlisted temperature: a = 3.601 Å and c = 5.694 Å (Spedding et al., Acta Crystallographica, 1956; COD 9010992). The relaxed volume is 0.2% larger."], "notes_on_the_results": {"notes": ["Relaxed Tb: space group P6_3/mmc, 2 atoms in the primitive cell, 32.03 Å³ per atom, 8.24 g/cm³", "Neighbours: Tb has 12 Tb (6 at 3.52 and 6 at 3.61 Å) [anticuboctahedron].", "Formation energy: −0.003 eV per atom, from hcp Tb (space group P6_3/mmc, with weak ferromagnetic 5d moments in r²SCAN+rVV10; another order or stacking of that metal may lie slightly lower).", "Holding 4f in the core leaves false steps in formation energy. Beyond La's own error against measurement, our sesquioxides in plain r²SCAN are bound too weakly by 0.4 eV for each Pr, 0.25 for Nd and 0.1 for Sm, and too strongly for Dy, Ho and Tm. The steps are smaller in alloys. The energy above competing phases mostly cancels these steps. A frozen 4f shell overstates the lanthanides' contraction. In our r²SCAN tests against measured cells, insulators' volumes were typically 2% too large with Pr or Nd and 1 to 2% too small with Dy to Tm, against 0.5% too large with Y, La or Lu.", "Magnetism: undecided, since the lowest states are too close to rank with confidence. One has a net moment of 0.6 μB per formula unit, and the results here are for another, which is antiferromagnetic, with no net moment. Spins are opposed in half of the Tb–Tb pairs at 3.52 Å and in none at 3.61 Å. The spins form (001) layers 2.8 Å apart, two up and two down. The moments within atomic spheres, whose radii are about 0.4 of each atom's shortest bond and so grow with it, are Tb ±0.22 μB. DFT often gives a metal weak moments that the real one lacks, so these may not be real. Tb's 4f moment is left out, since its 4f electrons are held in the core.", "This is the lowest state found from seven collinear starts. On the structure relaxed from parallel spins, rougher runs with fewer k-points give the states these energies in meV per Tb, by the share of Tb–Tb pairs that are opposed: this order (half at 3.55 Å), −1.1; parallel (0.3 μB on Tb), 0; no moments, +19.1. With each relaxed and with the full k-points, this state lies 2.7 meV per Tb below parallel spins.", "Band gap (r²SCAN+rVV10): none, so it is a metal. The density of states at the Fermi level, averaged over about 0.1 eV, is 1.17 per eV per atom."], "on_the_method": {"caveats": ["Holding 4f in the core leaves false steps in formation energy. Beyond La's own error against measurement, our sesquioxides in plain r²SCAN are bound too weakly by 0.4 eV for each Pr, 0.25 for Nd and 0.1 for Sm, and too strongly for Dy, Ho and Tm."]}}, "run_times": {"this_calculation": ["Our DFT code, r²SCAN+rVV10 single point (2 atoms, 196 k-points, spin-polarised): 10 s on 4 vCPUs (Intel Xeon).", "Our DFT code, r²SCAN+rVV10 single point, 14 runs: from 3 s (2 atoms, 1,152 k-points, light settings) to 86 s (4 atoms, 576 k-points, spin-polarised, light settings) on 16 vCPUs (Intel Xeon), summing to 7.7 min.", "Our DFT code, r²SCAN+rVV10 relaxation, 9 runs (spin-polarised): from 20 s (4 atoms, 400 k-points, 4 steps) to 1.9 min (4 atoms, 1,944 k-points, 4 steps) on 16 vCPUs (Intel Xeon), summing to 9.1 min.", "Our DFT code, r²SCAN+rVV10 single point with band energies, 3 runs (4 atoms, 1,944 k-points, bands at 182 k-points, spin-polarised): 28 to 41 s each on 16 vCPUs (Intel Xeon), summing to 99 s.", "Together these used 4.9 vCPU-hours."]}}